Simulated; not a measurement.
{"formula": "ZrTi3C2S2", "space_group": "P3m1", "property": "plasma frequency and Fermi velocity", "method": {"name": "r²SCAN", "program": "The DFT code and BoltzTraP2 26.3.1", "known_error": "In our tests on 28 metals, its plasma frequencies missed the measured ones by 13% in the median and were mostly too high, most of all in the magnets Fe and FeSn, at 1.7 and 2.6 times the measured."}, "notes": ["BoltzTraP2 interpolated the bands from 4437 irreducible k-points. The sums over the Fermi surface are at 300 K, without spin–orbit coupling. The plasma frequency is Drude's, unscreened. All electrons are taken to have one mean free path λ, which isn't calculated. Correlations that make electrons heavier are left out."], "structure": {"cell": {"a": 3.264, "c": 11.47}, "sites": [["Zr", "1a", 0, 0, 0], ["Ti", "1a", 0, 0, 0.3091], ["Ti", "1b", "1/3", "2/3", 0.4999], ["Ti", "1b", "1/3", "2/3", 0.7931], ["C", "1c", "2/3", "1/3", 0.4043], ["C", "1c", "2/3", "1/3", 0.8866], ["S", "1a", 0, 0, 0.6464], ["S", "1b", "1/3", "2/3", 0.1626]], "relaxed_in": "r²SCAN", "starting_structure": "a calculated one from the Open Quantum Materials Database"}, "values": {"plasma_frequency_eV": 2.7, "rms_fermi_velocity_1e5_m_per_s": 4.33, "resistivity_times_mean_free_path_1e-16_ohm_m2": 32.0, "lowest_plasma_frequency_eV": 2.17, "highest_plasma_frequency_eV": 2.93, "resistivity_times_mean_free_path_along_best_axis_1e-16_ohm_m2": 27.3, "resistivity_times_mean_free_path_along_worst_axis_1e-16_ohm_m2": 48.6}, "ground_state": {"method": "r²SCAN", "program": "dft", "energy_above_hull_meV_per_atom": 27, "magnetic_order": "none"}, "notes_on_the_results": {"notes": ["The plasma frequency is 2.93 eV in the ab plane and 2.17 along c, with a root mean square of 2.70. On their own k-mesh, these sums have 0.20 states per eV and atom at the Fermi level.", "The resistivity times λ is 27.3 × 10⁻¹⁶ Ω m² in the ab plane and 48.6 along c, with a harmonic mean of 32.0."]}, "run_times": {"this_property": ["r²SCAN single point with band energies (8 atoms, 576 k-points, bands at 88 k-points): 17 s on 4 vCPUs (AMD EPYC).", "r²SCAN single point with band energies, 9 runs (8 atoms, 576 k-points): from 8 s (bands at 216 k-points) to 30 s (bands at 2,219 k-points) on 16 vCPUs (AMD EPYC), summing to 2.5 min.", "BoltzTraP2, band interpolation and Boltzmann transport, 4 runs (8 atoms, 5 bands): from 4 s (88 irreducible k-points) to 19 s (1,661 irreducible k-points) on 4 vCPUs (AMD EPYC), summing to 32 s.", "BoltzTraP2, band interpolation and Boltzmann transport (8 atoms, 5 bands, 4,437 irreducible k-points): 1.9 min on 32 vCPUs (AMD EPYC).", "Together these used 1.7 vCPU-hours."]}}